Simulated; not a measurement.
{"formula": "Ba3Ni(CN)3", "space_group": "P6_3/m", "property": "electric field gradients and quadrupole couplings", "method": {"name": "r²SCAN", "program": "our DFT code", "known_error": "In our tests on 74 crystals, 83 quadrupole couplings of various elements lay typically 10% from the measured ones, and within 25% four times in five, though small ones can be far off."}, "notes": ["The gradients are for atoms at rest. Vzz is the tensor's principal value of largest size. A coupling is the size of eQVzz/h, for the isotope's tabulated quadrupole moment Q (Stone, IAEA, INDC(NDS)-0833, 2021).", "The gradient at Ni is less sure than the known error says. In our repeats of gradients over 0.3 × 10²¹ V/m² that passed our other checks, our DFT code's and VASP's sizes differed by over a quarter at 17 of 48 sites of Ni and 12 of 44 of Ir, against 4% of all others."], "caution": "Some of these results are doubtful; see the notes after them.", "values": {"sites": {"Ba": {"Vzz_1e21_V_per_m2": 11.5, "asymmetry": 0.63, "isotope": "137Ba", "quadrupole_coupling_size_MHz": 65.8, "highest_NQR_line_MHz": 35.0}, "Ni": {"Vzz_1e21_V_per_m2": 2.33, "asymmetry": 0.0, "isotope": "61Ni", "quadrupole_coupling_size_MHz": 9.11, "highest_NQR_line_MHz": 4.55}, "C": {"Vzz_1e21_V_per_m2": -5.58, "asymmetry": 0.1}, "N": {"Vzz_1e21_V_per_m2": -4.76, "asymmetry": 0.77, "Vzz_axis": "at right angles to c (towards a neighbouring C)", "isotope": "14N", "quadrupole_coupling_size_MHz": 2.35, "highest_NQR_line_MHz": 2.21}}}, "structure": {"cell": {"a": 9.2, "c": 5.789}, "sites": [["Ba", "6h", 0.3543, 0.0561, 0.25], ["Ni", "2c", "1/3", "2/3", 0.25], ["C", "6h", 0.1474, 0.6806, 0.25], ["N", "6h", 0.0192, 0.689, 0.25]], "relaxed_in": "r²SCAN", "starting_structure": "a calculated one from the Open Quantum Materials Database"}, "ground_state": {"method": "r²SCAN", "program": "our DFT code", "energy_above_hull_meV_per_atom": 0, "magnetic_order": "none"}, "notes_on_the_results": {"notes": ["By Löwdin's projections, N's p orbital along the axis of Vzz holds 1.40 electrons, and the two across it 1.28 each on average. These counts move charge from anions to cations, so they compare only between sites with like neighbours, and to about 0.03 electron. In our tests an imbalance of under 0.2 electron followed the gradient poorly.", "At Ba, Ni and C, a coarser mesh of k-points may change the gradient by up to a quarter, or by 0.04 × 10²¹ V/m² where it is small.", "The remaining notes are on the crystal's structure and ground state.", "The ground state's bands, in r²SCAN, touch or overlap only slightly, and that functional can close a real gap."]}, "run_times": {"this_property": ["Our DFT code, r²SCAN single point with electric field gradients, 2 runs (20 atoms): 14 s (324 k-points) and 18 s (539 k-points) on 16 vCPUs (AMD EPYC).", "Our DFT code, r²SCAN single point (20 atoms, 324 k-points): 17 s on 16 vCPUs (AMD EPYC).", "Together these used 13 vCPU-minutes."]}}